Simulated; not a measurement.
{"formula": "MgAl2O4", "space_group": "Fd-3m", "property": "the gap in a hybrid made for molecules, with unscreened exchange at long range", "method": {"name": "a long-range corrected hybrid, starting from the crystal as relaxed in r²SCAN", "program": "dft", "settings": {"hybrid": "LC-wPBE"}, "run_in": "LC-ωPBE", "as_run": ["The DFT code calculated the crystal as relaxed in r²SCAN, with no atom moved, in LC-ωPBE, which has no exact exchange at short range and 100% at long range, on PBE."], "in_general": "CAM-B3LYP (Yanai et al., 2004) and LC-ωPBE (Vydrov and Scuseria, 2006) lack a crystal's screening. Spin–orbit coupling and zero-point motion are left out. Allowing for those, in our tests CAM-B3LYP's gaps were 1 to 3 eV too wide in semiconductors and main-group oxides, and LC-ωPBE's 4 to 5, reaching 5 and 7 with partly filled d shells. CAM-B3LYP was within about 1 eV in alkali halides and alkaline-earth fluorides. The DFT code gives the levels and the moments. Our own scripts find the band edges, taking levels between the k-mesh's points from a like hybrid of shorter range."}, "notes": ["The DFT code calculated the crystal as relaxed in r²SCAN, with no atom moved, in LC-ωPBE, which has no exact exchange at short range and 100% at long range, on PBE."], "structure": {"origin_choice": 2, "cell": {"a": 8.084}, "sites": [["Mg", "8a", 0.125, 0.125, 0.125], ["Al", "16d", 0.5, 0.5, 0.5], ["O", "32e", 0.2636, 0.2636, 0.2636]], "relaxed_in": "r²SCAN", "starting_structure": "a measured one from the Crystallography Open Database"}, "values": {"band_gap_by_LC-ωPBE_in_eV": 12.85}, "notes_on_the_results": {"notes": ["Band gap (LC-ωPBE): 12.85 eV, direct, at Γ. The valence bands are as high at a point near k = (0.24, 0.24, 0.05), to within 0.01 eV. r²SCAN's own gap is 6.20 eV, and its least direct gap is 6.21 eV. Here k is in the reciprocal axes of the conventional cell."]}, "run_times": {"this_calculation": ["LC-ωPBE single point (14 atoms, 4×4×4 k-mesh): 10 s on 16 vCPUs (Intel Xeon).", "The DFT code, double-range-separated hybrid single point with band energies (14 atoms, 4×4×4 k-mesh, bands at 1 k-point): 9 s on 16 vCPUs (Intel Xeon).", "Together these used 5.1 vCPU-minutes."]}}